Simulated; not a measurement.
{"step": "CH3CH(CH3)OH* → CH3CH(CH3)O* + H*", "face": "Ru(0001)", "about": "Part of a network of reactions for the thermal atomic layer deposition of Ru on itself. The slab was cut from the crystal at rev-vdW-DF2's lattice (a = 2.711, c = 4.276 Å), and is 6.4 Å thick, with its lowest 50% of atoms held. In rev-vdW-DF2's tests of this slab with Cl, CO and an adatom, a finer k-mesh than the energies' moved an energy of adsorption by up to 0.01 eV (0.5%), a wider cell (where the site was the same) by 0.01 eV (0.6%), and more held layers by 0.07 eV (3.3%), where the percentages are of those energies' mean size.", "method": "Plane-wave PAW DFT in our DFT code. rev-vdW-DF2 made the structures and vibrations, from starts that learned potentials proposed, and r²SCAN+rVV10, optB88-vdW and RPBE are single points on those structures. optB88-vdW is close kin to rev-vdW-DF2, so their agreement shows little, and RPBE has no dispersion, so it binds large fragments too weakly. A star marks what is adsorbed. Each fragment is alone in its cell on a clean face, where a film that grows is crowded and rough. Energies are electronic, with no zero-point energy unless they say so. The slab is Ru64, with its lowest 32 atoms held, in a cell of 1.02 nm² by 25 Å, with a dipole correction. Its k-mesh is 2×2 shifted for structures and 3×3 shifted for energies, which are extrapolated from a Gaussian smearing of 0.2 eV. Each energy had a search for lower electronic states. rev-vdW-DF2's also tested for a magnet, and the other methods have spin only where it found one. Wavenumbers are with the slab held still, so by the reduced mass the stretch of a bond to one of its atoms is too low, by up to about half where that atom is much the lighter. Reactants and products are each at their lowest found, and apart, from runs that aren't among those timed here. Free molecules and solids were relaxed in rev-vdW-DF2 too, in cells and meshes of their own, and each method has one cutoff for them and the slab. Atoms count as bonded within 1.22 times the sum of their covalent radii plus 0.1 Å, and hollows of different stacking aren't told apart.", "search": "The learned potential PET-MAD began 18 scans and 40 guesses with the bonds half made, and refined the lowest, which it also tried at 24 other places. Another learned potential climbed from 32 copies of the lowest tops. DFT tried 4 of the lowest paths, and a lower one may exist. Moves between sites and conformers are taken to be faster than the step. One calculator jumped between all these structures, which is the likely cause of any warning on its trajectory's energy.", "known_errors": ["Against 15 barriers of small molecules on Ru, Rh, Ir and NiAl, derived from measurements (three are those of functionals that match molecular beams, one of them RPBE), the mean absolute error was 0.41 eV (46% of the mean size) in rev-vdW-DF2, 0.50 (55%) in r²SCAN+rVV10, 0.35 (39%) in optB88-vdW and 0.16 (18%) in RPBE. On average rev-vdW-DF2 put the 7 from the gas 0.56 eV (77%) too low, the 5 splittings on the surface 0.29 eV (31%) too low and the 3 recombinations 0.28 eV (22%) too high. In rev-vdW-DF2, 29 differences between them of over 0.2 eV (0.87 on average) were 58% off, and 86% had the right sign. So rev-vdW-DF2 missed our pass mark (0.2 eV and 25%, with differences under 50% off and 85% right in sign). RPBE met it. Trends between faces are barely tested. No measured case had a halogen, a precursor or a large ligand, or was on Mo or a silicide.", "A random 162 steps were searched again on PET-MAD alone, about three times as hard and from another seed. In rev-vdW-DF2 its top was over 0.1 eV lower (about 14% of a typical barrier) in 24, and that much higher in 11. Only 10 of the lower ones were converged saddles that lead to the products, and those were at most 0.5 eV lower.", "As a test of the program alone, VASP made r²SCAN+rVV10 single points on the same structures for 1099 steps of smaller fragments without spin. Its barriers differed from our DFT code's by a mean 0.004 eV (0.6% of their mean size), and by at most 0.03."], "outcome": "The top is a saddle that was converged on DFT's forces, with a negative curvature along its mode. DFT relaxations from its two sides gave the structures before and after it. Those could stop at 0.05 eV/Å, so either may be a shelf and no true minimum.", "top_above_the_reactants_eV": {"rev-vdW-DF2": 0.7, "r²SCAN+rVV10": 0.75, "optB88-vdW": 0.75, "RPBE": 0.87, "range": "0.17 eV, 22% of their mean size (0.05 eV without RPBE)"}, "top_above_the_free_molecule_eV": {"rev-vdW-DF2": -0.22, "r²SCAN+rVV10": -0.36, "optB88-vdW": -0.22, "RPBE": 0.84, "range": "1.20 eV, 293% of their mean size (0.14 eV without RPBE)", "signs": "differ, but only by RPBE's"}, "reaction_energy_eV": {"rev-vdW-DF2": -0.79, "r²SCAN+rVV10": -0.89, "optB88-vdW": -0.75, "RPBE": -0.51, "range": "0.38 eV, 52% of their mean size (0.14 eV without RPBE)", "signs": "agree"}, "rates": {"about": "By transition-state theory, at kT/h over the highest in free energy of the top and the two sides, with no tunnelling, diffusion or count of equivalent paths. Where two fragments meet, a constant is per site, and is to be multiplied by both coverages. The adsorbate's atoms vibrate harmonically on a rigid slab, with imaginary modes and those under 50 cm⁻¹ raised to that, which understates the entropy of what is loosely bound.", "°C": [200, 300, 400], "forward": {"rev-vdW-DF2_zero_point_change_to_the_top_eV": -0.25, "rev-vdW-DF2_prefactor_over_the_top_at_300_°C_per_s": "3.2e+12", "log10_rate_constant_per_s": {"rev-vdW-DF2": [7.7, 8.6, 9.2], "r²SCAN+rVV10": [7.1, 8.1, 8.8], "optB88-vdW": [7.1, 8.1, 8.8], "RPBE": [5.9, 7.1, 7.9], "range": [1.8, 1.5, 1.3], "range_without_RPBE": [0.6, 0.5, 0.4]}}, "backward": {"rev-vdW-DF2_zero_point_change_to_the_top_eV": -0.13, "rev-vdW-DF2_prefactor_over_the_top_at_300_°C_per_s": "1.8e+13", "log10_rate_constant_per_s": {"rev-vdW-DF2": [-1.2, 1.4, 3.2], "r²SCAN+rVV10": [-2.9, 0.0, 2.0], "optB88-vdW": [-1.4, 1.2, 3.1], "RPBE": [-0.1, 2.3, 4.0], "range": [2.8, 2.3, 2.0], "range_without_RPBE": [1.7, 1.4, 1.2]}}, "from_the_gas": {"about": "Of an ideal gas that is trapped at every collision, and then either leaves or takes this step, on 15 sites a nm².", "collisions_per_site_and_s_at_10_Pa": [10000.0, 9500.0, 8700.0], "log10_chance_per_collision": {"rev-vdW-DF2": [-0.2, -0.5, -0.8], "r²SCAN+rVV10": [0.0, 0.0, -0.2], "optB88-vdW": [-0.1, -0.5, -0.8], "RPBE": [-10.9, -9.6, -8.7], "range": [10.9, 9.6, 8.5], "range_without_RPBE": [0.2, 0.5, 0.6]}}}, "in_rev-vdW-DF2": {"apart": {"CH3CH(CH3)OH*": "O to 1 Ru", "CH3CH(CH3)O*": "O to 3 Ru", "H*": "H to 3 Ru"}, "along_the_path": {"before": {"eV_against_the_top_on_the_structures_mesh": -0.7, "parting_O11–H12_Å": 0.98, "bonded": "O to 1 Ru"}, "top": {"eV_against_the_top_on_the_structures_mesh": 0.0, "parting_O11–H12_Å": 1.43, "bonded": "O to 1 Ru; H to 1 Ru"}, "after": {"eV_against_the_top_on_the_structures_mesh": -0.89, "parting_O11–H12_Å": 3.49, "bonded": "O to 1 Ru; H to 3 Ru"}}, "at_the_top": {"bonds_to_the_slab_Å": {"O11–Ru(s)": [2.11], "H12–Ru(s)": [1.94]}, "own_bonds_Å": {"C1–C5": 1.52, "C5–H6": 1.15, "C5–C7": 1.52, "C5–O11": 1.42}, "bader_charge_e": -0.32, "bader_charges_e": {"C1": 0.02, "C5": 0.5, "C7": 0.02, "O11": -0.96}, "work_function_eV": {"clean": 5.3, "with_it": 4.75}, "d_band_centre_of_the_bonded_atoms_when_clean_eV": -1.46, "largest_move_of_a_slab_atom_Å": 0.05, "wavenumbers_cm-1": "1180i 48 51 93 129 171 214 224 285 386 433 534 631 804 824 881 905 919 1066 1104 1139 1225 1267 1338 1355 1397 1414 1429 1438 2353 2861 2937 2973 3008 3017 3022", "structure_Å": "C1 0.00 0.00 3.82; H2 -0.28 -0.91 4.37; H3 -0.90 0.40 3.33; H4 0.38 0.75 4.53; C5 1.07 -0.30 2.78; H6 0.61 -1.06 2.05; C7 2.33 -0.94 3.35; H8 3.05 -1.15 2.54; H9 2.09 -1.89 3.85; H10 2.81 -0.25 4.06; O11 1.41 0.89 2.08; H12 0.33 1.45 1.33; Ru(s) 1.85 0.76 0.02; Ru(s) -0.92 0.78 0.01"}}, "notes": ["No barrier was sought between the gas and its adsorbed state."], "run_times": ["a search for a fragment's poses with the learned potential PET-MAD (76 atoms): 499 s on 16 vCPUs (AMD EPYC).", "a search for a step's saddles with the learned potential PET-MAD (76 atoms): 383 s on 16 vCPUs (AMD EPYC).", "rev-vdW-DF2 search for a saddle and its ends in our DFT code, with the learned potential PET-MAD choosing the steps, 2 runs (76 atoms): 780 to 952 s each on 16 vCPUs (AMD EPYC).", "rev-vdW-DF2 relaxation of a slab in our DFT code (64 atoms): 29 s on 16 vCPUs (AMD EPYC).", "rev-vdW-DF2 single point on a slab in our DFT code, with a search for lower electronic states, 3 runs (64 to 76 atoms): 18 to 351 s each on 16 vCPUs (AMD EPYC).", "r²SCAN+rVV10 single point on a slab in our DFT code, with a search for lower electronic states, 2 runs (64 to 76 atoms): 115 to 210 s each on 16 vCPUs (AMD EPYC).", "optB88-vdW single point on a slab in our DFT code, with a search for lower electronic states, 2 runs (64 to 76 atoms): 35 to 83 s each on 16 vCPUs (AMD EPYC).", "RPBE single point on a slab in our DFT code, with a search for lower electronic states, 2 runs (64 to 76 atoms): 31 to 74 s each on 16 vCPUs (AMD EPYC).", "searches for saddles and their ends with a learned potential, and not DFT (76 atoms): 27 s on one shared H100.", "rev-vdW-DF2 force constants of an adsorbate by finite differences in our DFT code, 2 runs (76 atoms): 564 to 848 s each on 16 vCPUs (AMD EPYC)."]}